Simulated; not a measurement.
{"formula": "CaTcCl6", "space_group": "C2/m", "property": "magnetocrystalline anisotropy and orbital moments", "method": {"name": "r²SCAN with spin–orbit coupling, in the projected form, by second variation", "program": "dft", "known_error": "On insulators with first-row d³ or high-spin d⁵ ions in our tests, it missed the measured anisotropy by up to 0.35 meV per magnetic atom. On eight of those in the DFT code, second variation missed by up to 0.13 meV, which was half of that crystal's measured value, and gave the wrong sign for one with a tiny anisotropy. r²SCAN has no unique form for spins that can tilt. On 60 random magnets with small cells, in the DFT code but with older PAW data and coarser k-meshes, the spin–orbit part in its multicollinear form, which we trust less, differed from the projected form's by a median of 21%, and had the other sign for 6. In the projected form, second variation came within 10% of self-consistent runs for 56 of the 58 of those that had both."}, "notes": ["With 4d and 5d ions we have set three insulators against measurements, whose sizes are uncertain by a factor of two or three. For SrRu₂O₆ and NaOsO₃ r²SCAN gave the measured easy axis, but a smaller size, by up to about five times, or fifteen with canting left out. For (NH₄)₂ReF₆, with rubidium standing in for its ammonium, it gave about twice the size that a powder's susceptibility suggests, and the other sign.", "The anisotropy is for 0 K, and includes the dipolar energy. We haven't tested the orbital moments against measurements.", "An element's sites are numbered as they come in the structure.", "The remaining notes are on the crystal's structure and ground state.", "Without a U, the gap in r²SCAN+rVV10 of a compound with moments on an open d shell can be several times too narrow.", "r²SCAN+rVV10 can choose the wrong magnetic order, or give one to a crystal that really has none."], "caution": "Some of these results are doubtful; see the notes after them.", "values": {"anisotropy_constant_MJ_per_m3": 0.0098, "anisotropy_energy_meV_per_magnetic_atom": 0.014, "easy_axis": "[1 0 0.71]", "hard_axis": "[1 0 −4]", "direction_is_clear_of_the_known_error": false, "orbital_moments_μB": {"spins along [1 0 0.71]": {"Tc": -0.019, "Cl1": 0.003, "Cl2": 0.004}, "spins along b": {"Tc": -0.019, "Cl1": 0.005, "Cl2": 0.003}}}, "structure": {"cell": {"a": 7.801, "b": 9.757, "c": 6.778, "beta": 113.49}, "sites": [["Ca", "2a", 0, 0, 0], ["Tc", "2c", 0, 0, 0.5], ["Cl", "4i", 0.266, 0, 0.4169], ["Cl", "8j", 0.1326, 0.1695, 0.7678]], "relaxed_in": "r²SCAN+rVV10", "starting_structure": "a calculated one from the Alexandria database"}, "ground_state": {"method": "r²SCAN+rVV10", "program": "dft", "energy_above_hull_meV_per_atom": 53, "magnetic_order": "antiferromagnetic"}, "notes_on_the_results": {"notes": ["In the calculated order, spins are opposed in all of the Tc–Tc pairs at 6.25 Å and in all at 6.78 Å. The real crystal's pattern can be another.", "Spin–orbit coupling is added to the collinear state by second variation. In r²SCAN the spin moments within atomic spheres are Tc ±2.05, Cl1 ±0.05, Cl2 ±0.04 μB. Without spin–orbit coupling, and on a rough k-mesh, the gap is about 2.0 eV.", "The easiest direction comes out as [1 0 0.71]. Spins along b cost 0.0144 meV per magnetic atom more, and along [1 0 −4], the hardest, 0.1542. The barrier between the first two is K = 0.0098 MJ/m³, to within about 0.0031 from the k-points and their smearing. K is less than semilocal functionals usually miss by in an insulator, so which direction is easier isn't settled.", "In meV per magnetic atom, the energy along b less that along [1 0 0.71] is made of +0.0117 from spin–orbit coupling in second variation and +0.0027 from the dipolar fields between the atoms (without a sample's shape). Half the change in each element's spin–orbit energy is Ca −0.0002, Tc +0.0312, Cl −0.0155. That splits what two elements cause together equally between them, and would add up to the first part if second order were exact.", "Orbital moments are means over a site's atoms, projected on orthogonalised (Löwdin) atomic orbitals, in second variation, and positive where parallel to the atom's spin.", "The dipolar part is summed over the spin density of the run without spin–orbit coupling. It leaves out each atom's field on itself, taking an atom to be all the points that lie nearest to it.", "In its projected form, r²SCAN sees the spin density only along the direction that is being tested, so a tilt of the spins away from that direction has no exchange field.", "The finest k-mesh has 216 points, with a smearing of 0.05 eV. The directions are compared by their free energies at that smearing. The PAW data and the cutoff, of 528 eV, are the defaults of the DFT code."]}, "run_times": {"this_property": ["r²SCAN single point (16 atoms, 3×3×3 k-mesh, spin-polarised): 20 s on 4 vCPUs (Intel Xeon).", "NumPy and SciPy, dipolar sum over the spin density: 9 s on 4 vCPUs (Intel Xeon).", "r²SCAN single point with force-theorem magnetic anisotropy, continued from the converged state (16 atoms, 3×3×3 k-mesh, 6×6×6 k-mesh for the non-self-consistent bands, spin-polarised): 2.8 min on 4 vCPUs (Intel Xeon).", "Together these used 13 vCPU-minutes."]}}